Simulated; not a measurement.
{"formula": "Sr3YRhO6", "space_group": "R-3c", "property": "quasiparticle band gap", "method": {"name": "G₀W₀ from r²SCAN, without phonons or spin–orbit coupling, but for the values that name the coupling", "program": "dft", "known_error": "In our tests on nine compounds of Fe, Co, Ni, Ru or Pt without moments, whose gaps are under 3 eV, G₀W₀ from r²SCAN missed the measured gap by 0.25 eV on average, and was usually too wide."}, "notes": ["For the gap with spin–orbit coupling, each band edge is moved as the coupling moves it in r²SCAN.", "Excitons absorb light below this gap: by some tens of meV in a covalent semiconductor, by up to several tenths of an eV in an oxide, and by 1 to 4 eV where molecular ions or separate groups, such as NO₂⁻ or VO₄³⁻, hold them.", "The DFT code gives the quasiparticle levels, and our own scripts extrapolate them in plane waves and k-points and interpolate them onto a denser mesh of k-points.", "Coordinates of k are in the reciprocal axes of the conventional cell."], "caution": "Some of these results are doubtful; see the notes after them.", "values": {"band_gap_eV": 4.26, "gap_type": "indirect, but nearly direct", "valence_top_at": "zone-boundary point k = (0.5, 0.5, 0)", "conduction_bottom_at": "near k = (0.48, 0.05, 0.25)", "least_direct_gap_eV": 4.31, "least_direct_gap_at": "zone-boundary point k = (0.5, 0.5, 0)", "numerical_error_eV": 0.06, "quasiparticle_weight_at_valence_top": 0.75, "quasiparticle_weight_at_conduction_bottom": 0.77, "gap_between_the_same_states_in_r²SCAN_eV": 2.63, "gap_between_the_same_states_with_bare_exchange_eV": 13.2, "band_gap_with_spin_orbit_eV": 4.25, "least_direct_gap_with_spin_orbit_eV": 4.3}, "structure": {"cell": {"a": 9.775, "c": 11.335}, "sites": [["Sr", "18e", 0.3696, 0, 0.25], ["Y", "6a", 0, 0, 0.25], ["Rh", "6b", 0, 0, 0], ["O", "36f", 0.0226, 0.179, 0.3877]], "relaxed_in": "r²SCAN", "starting_structure": "a calculated one from the Materials Project"}, "ground_state": {"method": "r²SCAN", "program": "dft", "energy_above_hull_meV_per_atom": 0, "band_gap_eV": 2.63, "magnetic_order": "none"}, "notes_on_the_results": {"notes": ["Those differ slightly, which adds to the error of any difference between the runs, and can by itself fail a check.", "Other k-points, in another valley or along a flat band, lie so near an edge in energy that whether the gap is direct is too close to tell. Taken at face value, the valence band is 0.03 eV lower at Γ than at the zone-boundary point k = (0.5, 0.5, 0), and the conduction band is 0.04 eV higher at a point near k = (0.14, 0.14, 0) than at a point near k = (0.48, 0.05, 0.25).", "On 16 k-points, with the screening and the empty bands cut off at 100 eV, G₀W₀'s gap is an unconverged 4.17 eV. Extrapolating the mesh, from 8 and 16 points, changes that by −0.01 eV. Extrapolating the basis, by runs with harder PAW files and cutoffs of up to 260 eV on a coarser mesh, and by a remainder that is fitted to higher cutoffs in small cells, changes it by +0.10 eV. An edge lies between the mesh's points, where the correction is interpolated. The numerical error is about ±0.06 eV, mostly from the basis.", "Spin–orbit coupling changes r²SCAN's gap by under 0.02 eV."]}, "run_times": {"this_property": ["G₀W₀@r²SCAN quasiparticle energies with their ground state, 2 runs (22 atoms, 804 bands, 100 eV screening cutoff): 16 s (4 k-points) and 30 s (2×2×2 k-mesh) on 4 vCPUs (AMD EPYC).", "G₀W₀@r²SCAN quasiparticle energies with their ground state (22 atoms, 16 k-points, 804 bands, 100 eV screening cutoff): 19 s on 16 vCPUs (AMD EPYC).", "G₀W₀@r²SCAN quasiparticle energies with their ground state (22 atoms, 4 k-points, 858 bands, 105 eV screening cutoff): 3.2 min on 4 vCPUs (AMD EPYC).", "G₀W₀@r²SCAN quasiparticle energies with their ground state (22 atoms, 4 k-points, 1,599 bands, 165 eV screening cutoff): 3.2 min on 16 vCPUs (AMD EPYC).", "G₀W₀@r²SCAN quasiparticle energies with their ground state (22 atoms, 4 k-points, 3,070 bands, 260 eV screening cutoff): 5.4 min on 60 vCPUs (AMD EPYC).", "r²SCAN single point with band energies, 2 runs (22 atoms, 32 k-points): 9 s (bands at 1 k-point) and 10 s (bands at 2 k-points) on 4 vCPUs (AMD EPYC).", "r²SCAN+SOC single point with band energies (22 atoms, 32 k-points, with a search for the band edges over many further k-points): 19 s on 16 vCPUs (AMD EPYC).", "Together these used 6.7 vCPU-hours."]}}